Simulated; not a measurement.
{"title": "Sn in place of Si, by its depth in Si(001)-2×1, with its top layer of Sb", "sort": "surface segregation", "process": "epitaxy on Si from the vapour, or its doping, pretreatment or contamination", "equation": "Sn (deep) + Si (shallow) → Sn (shallow) + Si (deep)", "surface": "Si(001)-2×1, with its top layer of Sb: rows of dimers, eight to a cell. It is clean.", "series": [{"series": "surface segregation, as the dopant changes (crystal: Si; face: (001)-2×1; cover: none; top layers: with its top layer of Sb; where the dopant replaces only Si, whose outermost layer is the buried second one)", "what_changes": "the dopant", "here": "Sn"}, {"series": "surface segregation, as the top layers change (dopant: Sn; crystal: Si; face: (001)-2×1; cover: none)", "what_changes": "the top layers", "here": "with its top layer of Sb, where the dopant replaces only Si, whose outermost layer is the buried second one"}], "method": {"slab": "The slab has 14 atomic layers, and was built at the bulk's r²SCAN+rVV10 lattice constants. Its lowest two layers are held, as is the underside's ending of H. The top's reconstruction and cover were chosen, and weren't tested against others. The dopant was relaxed from the lattice's sites. No other form, such as an interstitial, was searched for. For this record DFT relaxed all but the 64 held atoms of the slab's 256 (SnSi₂₀₇Sb₁₆H₃₂), in a periodic cell of 15.37 by 15.37 Å at 90° (2.36 nm²) that is 32.5 Å high.", "dft": "Plane-wave PAW DFT in our DFT code, with a cutoff of 510 eV (around which the plane waves fade out), the single k-point (0.25, 0.25), Gaussian smearing of 0.02 eV and a dipole correction. Structures were converged on r²SCAN+rVV10's own forces, to 0.03 eV/Å unless a doubt says otherwise, by our optimiser, in which a learned potential only chooses the next point. Each energy is then a single point with a search for lower electronic states, magnetic ones included. The values in HSE06-D3(BJ), rev-vdW-DF2, RPBE and ωB97M-V are such single points on r²SCAN+rVV10's structures, and not those methods' own minima or saddles. RPBE has no dispersion term, so can put a state that dispersion binds, as it does a large adsorbed molecule, far too high.", "search": "Each slab was relaxed by DFT from the built lattice, with no search for rebuilt forms, so a lower form may exist."}, "known_errors": ["This sort of step missed our check against measurements. Against 6 measured segregation enthalpies on Si(001) and Ge(001), r²SCAN+rVV10 was off by 0.29 eV on average (53% of their mean size), and too low in 4. On the same structures the error was 0.30 eV (53%) in HSE06-D3(BJ), 0.26 eV (47%) in rev-vdW-DF2, 0.28 eV (51%) in RPBE. Of 9 differences over 0.3 eV between those cases, r²SCAN+rVV10 had the right sign in 8, and was off by 0.39 eV (72%) on average. The references are all one laboratory's, from growth that may not have reached equilibrium, and no compound was checked.", "On our structures, mostly of non-metals, VASP's single points repeated 133 of r²SCAN+rVV10's barriers to 0.008 eV on average (1% of their mean size), and 159 reaction energies to 0.012 eV (1%). A finer k-mesh moved such values by under 0.01 eV on average (under 1%), and by 0.17 eV at most.", "Segregation energies can depend more on the k-mesh than that average, where the dopant gives a carrier. A dopant can also give its carrier to the surface's own states, and its energy then needn't have levelled off by the deep reference's layer.", "Energies are electronic ones, extrapolated to no smearing, with no zero-point, thermal or entropy terms and no spin–orbit coupling. They hold for this slab and coverage, and the slab's size wasn't varied for this case."], "doubts": ["Some of these results are doubtful; see the notes after them."], "values": [{"quantity": "segregation energy to the second atomic layer", "definition": "The neutral slab's energy with the Sn atom there, less that with it in the ninth atomic layer, so it's negative where the shallower site is favoured. There is one Sn atom to 236 Å² of the face, so neither state is the dilute bulk's.", "eV": {"r²SCAN+rVV10": -0.35, "HSE06-D3(BJ)": -0.33, "rev-vdW-DF2": -0.36, "RPBE": -0.35, "ωB97M-V": -0.31}, "agreement": "The slab's 4 methods with dispersion agree on the sign, and span 0.05 eV, or 14% of r²SCAN+rVV10's value. RPBE, without dispersion, has the same sign as r²SCAN+rVV10."}, {"quantity": "segregation energy to the third atomic layer (between the dimer rows)", "definition": "As for the value before, at this site.", "eV": {"r²SCAN+rVV10": -0.3, "HSE06-D3(BJ)": -0.3, "rev-vdW-DF2": -0.28, "RPBE": -0.28, "ωB97M-V": -0.31}, "agreement": "The slab's 4 methods with dispersion agree on the sign, and span 0.03 eV, or 10% of r²SCAN+rVV10's value. RPBE, without dispersion, has the same sign as r²SCAN+rVV10."}, {"quantity": "segregation energy to the third atomic layer (under a dimer row)", "definition": "As for the value before, at this site.", "eV": {"r²SCAN+rVV10": 0.16, "HSE06-D3(BJ)": 0.19, "rev-vdW-DF2": 0.14, "RPBE": 0.14, "ωB97M-V": 0.19}, "agreement": "The slab's 4 methods with dispersion agree on the sign, and span 0.05 eV, or 31% of r²SCAN+rVV10's value. RPBE, without dispersion, has the same sign as r²SCAN+rVV10."}, {"quantity": "segregation energy to the fourth atomic layer (between the dimer rows)", "definition": "As for the value before, at this site.", "eV": {"r²SCAN+rVV10": -0.21, "HSE06-D3(BJ)": -0.21, "rev-vdW-DF2": -0.19, "RPBE": -0.2, "ωB97M-V": -0.21}, "agreement": "The slab's 4 methods with dispersion agree on the sign, and span 0.02 eV, or 10% of r²SCAN+rVV10's value. RPBE, without dispersion, has the same sign as r²SCAN+rVV10."}, {"quantity": "segregation energy to the fourth atomic layer (under a dimer row)", "definition": "As for the value before, at this site.", "eV": {"r²SCAN+rVV10": 0.13, "HSE06-D3(BJ)": 0.13, "rev-vdW-DF2": 0.12, "RPBE": 0.13, "ωB97M-V": 0.13}, "agreement": "The slab's 4 methods with dispersion agree on the sign, and span 0.01 eV, or 8% of r²SCAN+rVV10's value. RPBE, without dispersion, has the same sign as r²SCAN+rVV10."}, {"quantity": "segregation energy to the sixth atomic layer", "definition": "As for the value before, at this site.", "eV": {"r²SCAN+rVV10": -0.01, "HSE06-D3(BJ)": -0.01, "rev-vdW-DF2": -0.01, "RPBE": -0.01, "ωB97M-V": -0.01}, "agreement": "The slab's 4 methods with dispersion agree on the sign, and span 0.00 eV."}], "states": {"about": "All of these are r²SCAN+rVV10's, unless a key names another method. An atom's number is its place in the cell, and a bonded neighbour is any atom within about 1.3 times the sum of the covalent radii, which at a saddle can be a mere contact. Bader's charges are left out where their basins were doubtful, and on a slab with covalent bonds between like atoms, where their signs can mislead. Löwdin's are on another scale, and are too positive by the electrons that their orbitals miss, as their mean shows. A slab's gap and edges are those of the whole thin slab at its k-points, surface states and underside included, so they aren't the material's own. Those points omit Γ, so they can overstate even the slab's gap, and serve only to compare states. The dipole is the whole cell's, and is positive where its positive end is on top.", "each": [{"state": "Sn in the second atomic layer", "formula": "SnSi₂₀₇Sb₁₆H₃₂", "forms_relaxed_by_dft": 4, "bonded_neighbours_Å": {"Sn23": "Si39 2.55, Si38 2.57, Sb11 2.78, Sb7 2.78"}, "loewdin_charges_e": {"Sn23": 0.14, "mean of all atoms": 0.04}, "gap_eV": {"r²SCAN+rVV10": 1.34, "HSE06-D3(BJ)": 1.75}, "band_edges_from_the_vacuum_eV": {"r²SCAN+rVV10": {"highest_filled": -5.3, "lowest_empty": -3.96}, "HSE06-D3(BJ)": {"highest_filled": -5.5, "lowest_empty": -3.75}}, "dipole_e_Å": -0.19, "positions_Å": "Sb7 8.27 3.66 25.16; Sb11 8.27 7.87 25.16; Sn23 7.75 5.77 23.42; Si38 5.62 5.77 21.99; Si39 9.69 5.77 21.77"}, {"state": "Sn in the third atomic layer (between the dimer rows)", "formula": "SnSi₂₀₇Sb₁₆H₃₂", "forms_relaxed_by_dft": 2, "bonded_neighbours_Å": {"Sn38": "Si22 2.56, Si23 2.56, Si54 2.57, Si58 2.57"}, "loewdin_charges_e": {"Sn38": 0.18, "mean of all atoms": 0.04}, "gap_eV": {"r²SCAN+rVV10": 1.35, "HSE06-D3(BJ)": 1.76}, "band_edges_from_the_vacuum_eV": {"r²SCAN+rVV10": {"highest_filled": -5.3, "lowest_empty": -3.95}, "HSE06-D3(BJ)": {"highest_filled": -5.5, "lowest_empty": -3.75}}, "dipole_e_Å": -0.19, "positions_Å": "Si22 3.55 5.76 23.43; Si23 7.98 5.77 23.43; Sn38 5.77 5.77 22.15; Si54 5.77 3.73 20.59; Si58 5.76 7.80 20.59"}, {"state": "Sn in the third atomic layer (under a dimer row)", "formula": "SnSi₂₀₇Sb₁₆H₃₂", "forms_relaxed_by_dft": 2, "bonded_neighbours_Å": {"Sn39": "Si59 2.52, Si55 2.52, Si23 2.52, Si24 2.52"}, "loewdin_charges_e": {"Sn39": 0.17, "mean of all atoms": 0.04}, "gap_eV": {"r²SCAN+rVV10": 1.34, "HSE06-D3(BJ)": 1.74}, "band_edges_from_the_vacuum_eV": {"r²SCAN+rVV10": {"highest_filled": -5.3, "lowest_empty": -3.96}, "HSE06-D3(BJ)": {"highest_filled": -5.5, "lowest_empty": -3.76}}, "dipole_e_Å": -0.2, "positions_Å": "Si23 7.67 5.77 23.45; Si24 11.55 5.77 23.45; Sn39 9.61 5.77 21.84; Si55 9.61 3.71 20.39; Si59 9.61 7.82 20.39"}, {"state": "Sn in the fourth atomic layer (between the dimer rows)", "formula": "SnSi₂₀₇Sb₁₆H₃₂", "forms_relaxed_by_dft": 2, "bonded_neighbours_Å": {"Sn58": "Si74 2.55, Si75 2.55, Si42 2.55, Si38 2.55"}, "loewdin_charges_e": {"Sn58": 0.18, "mean of all atoms": 0.04}, "gap_eV": {"r²SCAN+rVV10": 1.35, "HSE06-D3(BJ)": 1.75}, "band_edges_from_the_vacuum_eV": {"r²SCAN+rVV10": {"highest_filled": -5.3, "lowest_empty": -3.96}, "HSE06-D3(BJ)": {"highest_filled": -5.51, "lowest_empty": -3.75}}, "dipole_e_Å": -0.2, "positions_Å": "Si38 5.77 5.61 22.19; Si42 5.77 9.76 22.19; Sn58 5.76 7.69 20.70; Si74 3.76 7.69 19.12; Si75 7.77 7.69 19.12"}, {"state": "Sn in the fourth atomic layer (under a dimer row)", "formula": "SnSi₂₀₇Sb₁₆H₃₂", "forms_relaxed_by_dft": 2, "bonded_neighbours_Å": {"Sn59": "Si43 2.51, Si39 2.51, Si76 2.52, Si75 2.52"}, "loewdin_charges_e": {"Sn59": 0.16, "mean of all atoms": 0.04}, "gap_eV": {"r²SCAN+rVV10": 1.34, "HSE06-D3(BJ)": 1.74}, "band_edges_from_the_vacuum_eV": {"r²SCAN+rVV10": {"highest_filled": -5.3, "lowest_empty": -3.96}, "HSE06-D3(BJ)": {"highest_filled": -5.5, "lowest_empty": -3.76}}, "dipole_e_Å": -0.2, "positions_Å": "Si39 9.61 5.62 21.92; Si43 9.61 9.76 21.92; Sn59 9.61 7.69 20.49; Si75 7.50 7.69 19.12; Si76 11.72 7.69 19.12"}, {"state": "Sn in the sixth atomic layer", "formula": "SnSi₂₀₇Sb₁₆H₃₂", "forms_relaxed_by_dft": 2, "bonded_neighbours_Å": {"Sn87": "Si102 2.52, Si71 2.53, Si75 2.53, Si103 2.54"}, "loewdin_charges_e": {"Sn87": 0.17, "mean of all atoms": 0.04}, "gap_eV": {"r²SCAN+rVV10": 1.34, "HSE06-D3(BJ)": 1.75}, "band_edges_from_the_vacuum_eV": {"r²SCAN+rVV10": {"highest_filled": -5.3, "lowest_empty": -3.96}, "HSE06-D3(BJ)": {"highest_filled": -5.51, "lowest_empty": -3.76}}, "dipole_e_Å": -0.2, "positions_Å": "Si71 7.64 3.70 19.32; Si75 7.64 7.83 19.32; Sn87 7.65 5.77 17.86; Si102 5.63 5.77 16.36; Si103 9.75 5.77 16.42"}, {"state": "Sn in the ninth atomic layer", "formula": "SnSi₂₀₇Sb₁₆H₃₂", "forms_relaxed_by_dft": 2, "bonded_neighbours_Å": {"Sn139": "Si122 2.52, Si151 2.53, Si155 2.53, Si123 2.53"}, "loewdin_charges_e": {"Sn139": 0.17, "mean of all atoms": 0.04}, "gap_eV": {"r²SCAN+rVV10": 1.34, "HSE06-D3(BJ)": 1.74}, "band_edges_from_the_vacuum_eV": {"r²SCAN+rVV10": {"highest_filled": -5.3, "lowest_empty": -3.96}, "HSE06-D3(BJ)": {"highest_filled": -5.5, "lowest_empty": -3.76}}, "dipole_e_Å": -0.2, "positions_Å": "Si122 5.62 7.69 15.22; Si123 9.75 7.69 15.27; Sn139 7.70 7.69 13.79; Si151 7.69 5.63 12.32; Si155 7.69 9.74 12.32"}]}, "notes_on_the_results": {"doubts": ["As DFT relaxed the state “Sn in the third atomic layer (under a dimer row)”, Sb8–Sn39 and Sb11–Sn39 parted."]}, "run_times": ["r²SCAN+rVV10 relaxation in our DFT code, with the learned potential PET-MAD choosing the steps, 16 runs (256 atoms): 279 to 922 s each on 16 vCPUs (AMD EPYC, Intel Xeon).", "r²SCAN+rVV10 single point in our DFT code, with a search for lower electronic states, 16 runs (256 atoms): 207 to 1,265 s each on 16 vCPUs (AMD EPYC, Intel Xeon).", "rev-vdW-DF2 single point in our DFT code, with a search for lower electronic states, 7 runs (256 atoms): 148 to 642 s each on 16 vCPUs (AMD EPYC, Intel Xeon).", "RPBE single point in our DFT code, with a search for lower electronic states, 7 runs (256 atoms): 150 to 566 s each on 16 vCPUs (AMD EPYC, Intel Xeon).", "a run of our DFT code that needed more memory, 7 runs (256 atoms): 386 to 1,895 s each on 16 vCPUs (AMD EPYC, Intel Xeon).", "HSE06-D3(BJ) single point in our DFT code, with a search for lower electronic states, 7 runs (256 atoms): 38 to 46 s each on one H100.", "ωB97M-V single point in our DFT code, with a search for lower electronic states, 7 runs (256 atoms): 157 to 186 s each on one H100."]}